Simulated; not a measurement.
{"formula": "TaAu3Po4", "space_group": "P-43m", "property": "refractive index and optical absorption", "method": {"name": "r²SCAN+rVV10 by independent particles, moved to HSE06's gap, without excitons, local fields, phonons or spin–orbit coupling", "program": "dft", "known_error": "In our tests on 54 crystals with direct gaps over 1.2 eV, it missed the refractive index measured below the gap by 3% on average, while Abbe numbers were about a quarter too high, and absorption near the edge was often only half the measured."}, "notes": ["The onsets share the error of HSE06's gap. We have no test against measurement on compounds of Po or At, and in our tests on 56 of Tl, Pb or Bi, HSE06 without spin–orbit coupling missed the measured gap by 0.5 eV on average, and was usually too wide.", "The remaining notes are on the crystal's structure and ground state.", "Nearly all the compounds of Po from which the hull is built are copies of like elements' compounds, so a missing competing phase is likelier than usual.", "The ground state's two gaps alone don't show whether spin–orbit coupling has inverted the bands.", "Without spin–orbit coupling, the gap in r²SCAN+rVV10 of a compound of Pb, Bi or Po can be far wider than the real one, as it is in PbTe and Bi₂Te₃.", "With spin–orbit coupling a gap in r²SCAN+rVV10 is usually too narrow, unless the bands are inverted, so it needn't be nearer the real one than the gap without."], "caution": "Some of these results are doubtful; see the notes after them.", "values": {"refractive_index_at_long_wavelengths": 3.54, "electronic_permittivity": 12.6, "refractive_index_at_589_nm": 4.64, "abbe_number": null, "onset_of_direct_absorption_at_1_per_μm_eV": 1.22, "onset_above_band_gap_eV": 0.22, "onset_of_direct_absorption_at_10_per_μm_eV": 1.73, "direct_absorption_at_589_nm_per_μm": 18, "efficiency_of_an_ideal_solar_cell_0.5_μm_thick_by_direct_absorption_percent": 25.0}, "structure": {"cell": {"a": 6.311}, "sites": [["Ta", "1a", 0, 0, 0], ["Au", "3d", 0.5, 0, 0], ["Po", "4e", 0.2598, 0.2598, 0.2598]], "relaxed_in": "r²SCAN+rVV10", "starting_structure": "a guess, made by putting other elements into another crystal's structure, with its cell estimated from like compounds, by learned potentials and a fit to DFT's volumes"}, "ground_state": {"method": "r²SCAN+rVV10", "program": "dft", "energy_above_hull_meV_per_atom": 64, "magnetic_order": "none"}, "notes_on_the_results": {"notes": ["Every transition is moved up by 0.45 eV, which makes the least direct gap 1.21 eV, as in HSE06. The band gap in HSE06 is 1.00 eV, and without phonons nothing is absorbed between the two.", "The transition across r²SCAN+rVV10's least direct gap, at Γ, is allowed: its Kane energy 2|p|²/m is 5.89 eV, as a mean over polarisations. That is summed over the 3 transitions within about 0.03 eV of the lowest.", "Up to 8 eV, the mean ε₂, smoothed by 0.1 eV, has peaks of 19 at 2.5 eV, 9.5 at 5.1 eV and 9.4 at 6.8 eV.", "Light of 589 nm lies above the direct gap, so the index there is the real part of a complex one, which we haven't tested and which can change fast with the wavelength. The index doesn't rise from 656 nm to 486, where it is 4.28 and 4.02, so it has no Abbe number.", "Sunlight (AM1.5G) offers 48.4 mA/cm² above the band gap of 1.00 eV, of which a film 500 nm thick on a mirror, with no reflection at its front, absorbs 38.7 by direct transitions. With only the radiative loss of a perfect absorber with that gap, a film's efficiency would be 25.0%.", "Spin–orbit coupling, which is left out, narrows the band gap by 0.30 eV, but hardly changes the least direct one. A solar cell's efficiency could be far from this one."]}, "run_times": {"this_property": ["HSE06 single point with band energies (8 atoms, 54 k-points, bands at 4 k-points): 22 s on 16 vCPUs (AMD EPYC).", "r²SCAN+rVV10 single point with independent-particle optics, 2 runs (8 atoms, 128 k-points): 12 s (1 k-point for the optics, 19 empty bands) and 1.7 min (50 empty bands, k·p interpolation between the k-points) on 4 vCPUs (AMD EPYC).", "Together these used 13 vCPU-minutes."]}}